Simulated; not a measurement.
{"formula": "CdC10N2H8I2", "space_group": "Cmmm", "property": "Seebeck coefficient against doping and temperature", "of": {"carriers": "holes"}, "method": {"name": "Boltzmann equation at a constant relaxation time, on r²SCAN's bands with spin–orbit coupling and without rVV10", "program": "The DFT code and BoltzTraP2 26.3.1", "known_error": "In our only tests with gaps over 1 eV in r²SCAN, on three oxides and TiCoSb, whose gaps reach 2.2 eV, it fell short of all 14 measured coefficients, typically by a third."}, "notes": ["BoltzTraP2 interpolated the bands from 188 k-points that symmetry leaves distinct, and misses further points near the edges by about 1 meV.", "Each mass is that of one parabolic band with as many holes and the same conductivity or Seebeck coefficient.", "While one sign of carrier conducts, the coefficient depends on how the relaxation time changes with energy, and not on its length. The second set of values has scattering in proportion to the density of states, which in doped crystals missed measurements by more, nearly always falling short, and sometimes had the wrong sign.", "The highest power factor is sought among the dopings of 10¹⁷ to 10²¹ per cm³ that give the coefficient the carriers' own sign, and leave the Fermi level within 0.5 eV of the gap.", "Doping only moves the Fermi level in the static crystal's bands, which is crude at 10²¹ per cm³. Phonon drag and polarons are left out, and whether the crystal can be so doped or so heated isn't calculated.", "The remaining notes are on the crystal's structure and ground state.", "The gap in r²SCAN+rVV10 is typically 20 to 30% too narrow, by our tests.", "With spin–orbit coupling a gap in r²SCAN+rVV10 is usually too narrow, so it needn't be nearer the real one than the gap without."], "caution": "Some of these results are doubtful; see the notes after them.", "values": {"net_doping_per_cm3": [1e+18, 1e+19, 1e+20, 1e+21], "seebeck_coefficient_microvolt_per_K": {"300 K": [607, 409, 213, 17], "600 K": [651, 452, 252, 38], "900 K": [670, 472, 272, 60]}, "seebeck_coefficient_with_scattering_by_density_of_states_microvolt_per_K": {"300 K": [594, 398, 220, 30], "600 K": [672, 473, 276, 44], "900 K": [687, 488, 287, 53]}, "seebeck_coefficient_by_axis_microvolt_per_K": {"a": {"300 K": [535, 336, 134, -61], "600 K": [572, 374, 171, 73], "900 K": [617, 418, 222, 174]}, "b": {"300 K": [525, 326, 125, -25], "600 K": [571, 372, 171, 123], "900 K": [628, 430, 236, 189]}, "c": {"300 K": [611, 412, 216, 17], "600 K": [653, 454, 254, 37], "900 K": [671, 472, 272, 58]}}, "conductivity_over_relaxation_time_1e18_per_ohm_m_s": {"300 K": [0.029, 0.29, 2.9, 23], "600 K": [0.027, 0.27, 2.7, 22], "900 K": [0.025, 0.25, 2.5, 20]}, "conductivity_over_relaxation_time_by_axis_1e18_per_ohm_m_s": {"a": {"300 K": [0.0013, 0.013, 0.1, 0.07], "600 K": [0.00064, 0.0063, 0.054, 0.11], "900 K": [0.00042, 0.0042, 0.038, 0.19]}, "b": {"300 K": [0.0022, 0.021, 0.16, 0.14], "600 K": [0.001, 0.01, 0.086, 0.23], "900 K": [0.0007, 0.0069, 0.062, 0.4]}, "c": {"300 K": [0.084, 0.84, 8.3, 70], "600 K": [0.079, 0.79, 7.8, 65], "900 K": [0.074, 0.73, 7.3, 58]}}, "undoped_seebeck_coefficient_microvolt_per_K": {"900 K": 780}, "undoped_seebeck_coefficient_with_scattering_by_density_of_states_microvolt_per_K": {"900 K": 977}, "undoped_seebeck_coefficient_by_axis_microvolt_per_K": {"a": {"900 K": -117}, "b": {"900 K": -126}, "c": {"900 K": 806}}, "undoped_conductivity_over_relaxation_time_1e18_per_ohm_m_s": {"900 K": 0.00019}, "undoped_conductivity_over_relaxation_time_by_axis_1e18_per_ohm_m_s": {"a": {"900 K": 5.9e-06}, "b": {"900 K": 1e-05}, "c": {"900 K": 0.00055}}, "undoped_carriers_of_each_sign_per_cm3": {"900 K": 6500000000000000.0}, "fermi_level_below_the_valence_band_top_eV": {"300 K": [-0.12, -0.06, 0.01, 0.19], "600 K": [-0.29, -0.17, -0.04, 0.2], "900 K": [-0.47, -0.29, -0.1, 0.19]}, "conductivity_mass_in_electron_masses": {"300 K": [0.97, 0.97, 0.99, 1.2], "600 K": [1.0, 1.0, 1.1, 1.3], "900 K": [1.1, 1.1, 1.1, 1.4]}, "seebeck_mass_in_electron_masses": {"300 K": [2.4, 2.4, 2.3, 0.55], "600 K": [1.7, 1.7, 1.6, 0.63], "900 K": [1.3, 1.3, 1.3, 0.67]}, "highest_power_factor_over_relaxation_time_1e10_W_per_m_K2_s": {"300 K": 14, "600 K": 19, "900 K": 21}, "doping_at_that_power_factor_per_cm3": {"300 K": 2e+20, "600 K": 2e+20, "900 K": 3e+20}, "seebeck_coefficient_at_that_power_factor_microvolt_per_K": {"300 K": 177, "600 K": 187, "900 K": 189}, "gap_of_these_bands_eV": 1.78}, "structure": {"cell": {"a": 11.78, "b": 13.044, "c": 4.134}, "sites": [["N", "4g", 0.1993, 0, 0], ["H", "8p", 0.0841, 0.3344, 0], ["H", "8p", 0.2077, 0.1576, 0], ["Cd", "2a", 0, 0, 0], ["C", "4g", 0.4373, 0, 0], ["C", "8p", 0.1249, 0.4087, 0], ["C", "8p", 0.2422, 0.4122, 0], ["I", "4j", 0, 0.1659, 0.5]], "relaxed_in": "r²SCAN+rVV10", "starting_structure": "a measured one from the Crystallography Open Database"}, "ground_state": {"method": "r²SCAN+rVV10", "program": "dft", "energy_above_hull_meV_per_atom": 194, "magnetic_order": "none"}, "notes_on_the_results": {"notes": ["The bands have a gap of 1.78 eV, against a gap of 1.88 eV without spin–orbit coupling.", "Within 0.3 eV of their top, the valence bands have maxima at the zone-boundary point k = (0, 1, 0) (one valley). Here k is in the reciprocal axes of the conventional cell. Valleys with a barrier of under 15 meV between them count as one.", "The undoped values hang on the gap, and the coefficient above all on the assumption that electrons and holes have the same relaxation time. At 900 K they hold only for a perfect crystal, since a real one's defects can outnumber so few carriers. At 900 K the coefficient can be tens of μV/K off, since the sums count no state over 18 kT from the Fermi level. At 300 and 600 K the gap is too wide for the sums to give them.", "The values without an axis are for grains of all orientations side by side. It can conduct under 5% as well along a and along b as it does at best, so the coefficient there is of little use."]}, "run_times": {"this_property": ["r²SCAN single point (23 atoms, 40 k-points): 12 s on 4 vCPUs (AMD EPYC).", "r²SCAN single point (23 atoms, 150 k-points): 7 s on 16 vCPUs (AMD EPYC).", "r²SCAN single point with band energies, 2 runs (23 atoms, 40 k-points): 7 s (bands at 53 k-points) and 7 s (bands at 28 k-points) on 16 vCPUs (AMD EPYC).", "r²SCAN single point with band energies (23 atoms, 40 k-points, bands at 14 k-points): 15 s on 4 vCPUs (AMD EPYC).", "r²SCAN+SOC single point with band energies, 3 runs (23 atoms, 40 k-points): from 40 s (bands at 36 k-points) to 84 s (bands at 115 k-points) on 16 vCPUs (Intel Xeon), summing to 2.9 min.", "BoltzTraP2, band interpolation and Boltzmann transport (23 atoms, 6 bands, 188 irreducible k-points): 3 s on 4 vCPUs (Intel Xeon).", "BoltzTraP2, band interpolation and search for valleys (23 atoms, 6 bands, 188 irreducible k-points): 2 s on 4 vCPUs (Intel Xeon).", "Together these used 54 vCPU-minutes."]}}